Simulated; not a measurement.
{"film": "amorphous In–Ga–Zn oxide (In:Ga:Zn = 1:1:2)", "defect": "an oxygen vacancy", "method": "Plane-wave PAW DFT in VASP 6.6.1, with the potentials In_d, Ga_d_GW, Zn, O and H, at 450 eV, in a periodic amorphous cell of about 72 metal atoms, made self-consistent at the one k-point (¼, ¼, ¼). Each run begins with a rough one in PBEsol, which in a charged cell gives a BRMIX warning, as it starts from neutral atoms. Every run is a single point at a structure that r²SCAN relaxed in our DFT code, in a cell that a learned potential had quenched. A defect's structure is a minimum from a search about one site. It needn't be the lowest there, nor its charge the stable one. The cell has one defect for about 100 O, and a uniform background cancels any charge. Its O are matched to the perfect film's by the least movement, which also names any vacant site, and a distance from the defect is from the nearest of that site and its H. The O K edge is the absorption of X-rays by one O's 1s electron, in the dipole approximation, as the mean of three polarisations. The cell is made self-consistent, without spin, with a whole 1s electron or half of one taken from that O and from the cell, in the meta-GGA r²SCAN or LAK. With that density held, the empty levels are found at four special k-points. A line's energy is its level, plus the cost in total energy of the whole hole in the same functional, plus one constant for each method, which puts crystalline ZnO's highest peak at 537.6 eV, the median of seven published spectra, which span 1.1 eV. Lines are Gaussians, 1 eV wide at half height, and there are no vibrations or excitations of a second electron. Everything is for 528 to 548 eV. The edge is where the cross-section first reaches 0.25 Mb, the mean energy is weighted by it, and a peak is a maximum that stands out by 3% of the highest. An initial-state shift is the depth of r²SCAN's 1s level with no hole, less the mean in the perfect cell. For that, the levels of the half of the atoms that lie furthest from the defect are aligned with the perfect cell's. The O is the hydroxyl's, or at a vacancy the one within 4 Å whose level the vacancy changes most, up or down. It's compared with the O at the same site of the perfect film. A film's spectrum would be the mean over all its O. The initial-state shifts aren't corrected for the charged defect's periodic images or background. In, Ga and Zn count as bonded to O within 2.65, 2.35 and 2.5 Å, and to H within 2.45, 2.2 and 2.25, and H to O within 1.3.", "film's_making": "The film is modelled by 8 cubic, periodic and stoichiometric cells of 162 atoms, with no surface and no hydrogen of their own. A learned potential cooled each from a melt, at 30 K/ps from 1,900 to 700 K, at no pressure. Most compositions were cooled more slowly, but those like this one then tend to crystallise. r²SCAN relaxed the cells to zero pressure, though a cube keeps a shear stress of about 1 GPa, and aged them: it put a vacancy (neutral, and +2) or a proton at each O, or a hydride beside each metal atom, relaxed, undid that and relaxed again, and kept any form that was over 0.04 eV lower with no O–O or metal–metal bond. A wider search can still find lower ones. A sputtered or ALD film isn't made so, and its structure may differ.", "known_errors": "At three sites in r²SCAN with a whole hole, a 3×3×3 mesh in place of the four k-points changed the cross-section by 1% on average, and moved the edge and peaks by at most 0.1 eV, though a faint peak can come or go. No larger cell was tried, and no second code has repeated a spectrum.", "lab_check": "Six measured peaks of crystalline β-Ga₂O₃, In₂O₃ and Mg(OH)₂ were compared with our nearest ones. On the scale that we had fixed beforehand, from the highest peaks of ZnO and MgO, r²SCAN's with a whole hole were 1.0 eV off on average, or 30% of the peaks' spacing, which misses our bar of 15%. That matched different peaks of MgO, so after seeing the spectra we set the scale here on ZnO alone. On it the miss is 0.5 eV (15%) with a whole hole in either functional, which is no fresh test. Half a hole does as well on the oxides, but gives no separate first peak in the hydroxide. The heights weren't checked, and we found no measured spectrum of a film like these or of a defect.", "series": "O K edges: oxygen vacancies in amorphous In–Ga–Zn oxide (In:Ga:Zn = 1:1:2)", "cell": {"name": "cell 8, site 133", "atoms_with_no_defect": "In18 Ga18 Zn36 O90", "side_Å": 12.73, "film's_density_g/cm³": 5.67}, "charge": "+2", "metals_about_the_vacant_site_in_the_perfect_film": "GaZn3", "atoms_within_4_Å_of_the_defect_or_described_below,_by_their_numbers_in_this_cell,_xyz_in_Å": "the vacant site: 0.00 0.00 0.00; Zn 65: -1.11 0.73 -1.66; Zn 47: 0.77 2.07 0.75; O 132: -0.04 2.15 -1.06; O 127: -2.29 -0.33 1.13; O 82: 2.49 -0.84 0.08; Ga 25: -1.35 -1.69 1.90; O 81: -0.33 1.69 2.38; Zn 43: 2.16 -1.02 -1.72; O 105: 0.60 -2.58 -1.75; O 119: 0.11 -1.44 2.88; Zn 42: -2.25 1.36 2.15; O 74: -0.74 0.00 -3.42; Ga 35: -1.01 -3.22 -0.98; O 103: -1.32 -3.17 0.83; O 155: -2.98 0.48 -1.86; O 80: 2.09 0.61 -2.81; Zn 41: 0.37 0.30 3.57; O 77: -2.43 -2.21 -1.59; O 106: 2.62 1.92 1.85; Zn 59: 3.59 0.43 1.02; In 16: -3.65 -1.05 -0.34; Zn 44: -0.09 -1.78 -3.42", "about_this_form": ["A wider search in r²SCAN has since found a lower form at this site and charge."], "O": "atom 132", "is": "the most changed O within 4 Å", "neighbours_(and_how_many_O_each_metal_has)": "Zn at 1.88 Å (3 O), Zn at 1.99 Å (4 O), In at 2.25 Å (6 O), In at 2.53 Å (5 O)", "from_the_defect_Å": 2.4, "in_the_perfect_film": "Zn at 1.97 Å (4 O), Zn at 2.07 Å (5 O), In at 2.13 Å (6 O), In at 2.29 Å (6 O)", "moved_from_there_Å": 0.3, "initial-state_shift_in_r²SCAN_eV": 0.69, "of_which_the_change_from_the_perfect_film_eV": 0.69, "absorption_in_the_perfect_film": {"cross-section_in_Mb_at_every_0.5_eV_from_528_eV": {"r²SCAN, whole hole": "0.00 0.00 0.00 0.00 0.00 0.01 0.04 0.15 0.36 0.67 1.00 1.11 1.01 0.81 0.68 0.69 0.69 0.68 0.74 0.79 0.75 0.75 0.71 0.63 0.57 0.54 0.51 0.43 0.34 0.27 0.25 0.26 0.29 0.32 0.32 0.34 0.39 0.40 0.37 0.36 0.36", "r²SCAN, half a hole": "0.00 0.00 0.00 0.00 0.01 0.04 0.10 0.21 0.38 0.63 0.93 1.14 1.07 0.86 0.78 0.79 0.80 0.83 0.88 0.89 0.94 0.95 0.92 0.86 0.77 0.72 0.64 0.52 0.39 0.34 0.32 0.35 0.37 0.36 0.37 0.41 0.44 0.42 0.40 0.41 0.41", "LAK, whole hole": "0.00 0.00 0.00 0.00 0.00 0.01 0.05 0.17 0.40 0.72 1.03 1.11 0.96 0.73 0.64 0.67 0.67 0.65 0.72 0.76 0.71 0.72 0.69 0.61 0.55 0.51 0.47 0.40 0.33 0.27 0.25 0.26 0.28 0.31 0.31 0.34 0.38 0.39 0.36 0.35 0.35"}, "peaks_in_eV_(and_Mb)": {"r²SCAN, whole hole": "533.4 (1.11), 537.4 (0.79), 546.3 (0.40)", "r²SCAN, half a hole": "533.6 (1.15), 538.2 (0.95), 546.0 (0.44)", "LAK, whole hole": "533.4 (1.12), 537.4 (0.76), 546.3 (0.39)"}, "edge_eV": {"r²SCAN, whole hole": 531.78, "r²SCAN, half a hole": 531.64, "LAK, whole hole": 531.7}, "mean_energy_eV": {"r²SCAN, whole hole": 538.28, "r²SCAN, half a hole": 538.45, "LAK, whole hole": 538.23}}, "absorption_with_the_defect": {"cross-section_in_Mb_at_every_0.5_eV_from_528_eV": {"r²SCAN, whole hole": "0.00 0.00 0.00 0.00 0.00 0.02 0.08 0.17 0.43 0.92 1.26 1.27 1.02 0.75 0.64 0.61 0.61 0.69 0.78 0.80 0.73 0.55 0.43 0.38 0.35 0.35 0.34 0.37 0.41 0.41 0.36 0.31 0.27 0.27 0.29 0.32 0.37 0.42 0.45 0.44 0.42", "r²SCAN, half a hole": "0.00 0.00 0.00 0.00 0.01 0.03 0.09 0.23 0.49 0.88 1.22 1.30 1.14 0.91 0.81 0.75 0.74 0.86 1.01 1.05 0.92 0.72 0.59 0.51 0.48 0.44 0.44 0.47 0.49 0.46 0.41 0.33 0.31 0.32 0.33 0.36 0.41 0.46 0.48 0.47 0.46", "LAK, whole hole": "0.00 0.00 0.00 0.00 0.01 0.04 0.12 0.22 0.55 1.01 1.25 1.19 0.92 0.67 0.59 0.59 0.62 0.70 0.77 0.78 0.69 0.51 0.40 0.36 0.34 0.34 0.34 0.37 0.40 0.39 0.33 0.29 0.26 0.26 0.29 0.32 0.37 0.41 0.43 0.43 0.41"}, "peaks_in_eV_(and_Mb)": {"r²SCAN, whole hole": "533.2 (1.31), 537.4 (0.80), 542.2 (0.42)", "r²SCAN, half a hole": "533.4 (1.30), 537.4 (1.06), 542.0 (0.49)", "LAK, whole hole": "533.1 (1.26), 537.3 (0.78), 542.2 (0.40)"}, "edge_eV": {"r²SCAN, whole hole": 531.72, "r²SCAN, half a hole": 531.56, "LAK, whole hole": 531.57}, "mean_energy_eV": {"r²SCAN, whole hole": 538.11, "r²SCAN, half a hole": 538.17, "LAK, whole hole": 538.01}}, "change_from_the_perfect_film_eV": {"edge": {"r²SCAN, whole hole": -0.06, "r²SCAN, half a hole": -0.08, "LAK, whole hole": -0.13}, "mean energy": {"r²SCAN, whole hole": -0.17, "r²SCAN, half a hole": -0.28, "LAK, whole hole": -0.22}}, "run_times": ["r²SCAN ground state, with core levels and field gradients, in VASP, 2 runs (161 to 162 atoms): 487 to 724 s each on 16 vCPUs (AMD EPYC).", "r²SCAN single point with a core hole, and its absorption at that density, in VASP, 2 runs (161 to 162 atoms): 1,602 to 1,737 s each on 16 vCPUs (AMD EPYC).", "r²SCAN single point with half a core hole, and its absorption at that density, in VASP, 2 runs (161 to 162 atoms): 1,707 to 2,497 s each on 16 vCPUs (AMD EPYC, Intel Xeon).", "LAK single point with a core hole, and its absorption at that density, in VASP, 2 runs (161 to 162 atoms): 2,216 to 2,313 s each on 16 vCPUs (AMD EPYC, Intel Xeon).", "LAK ground state, with core levels and field gradients, in VASP, 2 runs (161 to 162 atoms): 687 to 1,160 s each on 16 vCPUs (AMD EPYC, Intel Xeon)."]}